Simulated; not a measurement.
{"formula": "MgAu2F8", "space_group": "I-4", "property": "relaxed structure and formation energy", "method": {"name": "r²SCAN", "program": "our DFT code", "known_error": "On oxides and halides in our tests, it missed measured formation enthalpies by 0.07 eV per atom and volumes by 1% on average. Its competing phases and elements may have used any of our builds. Put on one zero, their energies agreed within 0.13 meV per atom in nine of ten, but about one magnetic run in fifty ended in another state."}, "notes": ["The values with spin–orbit coupling rest on a further run, with no atom moved. All the others leave it out. In our tests on six compounds, our DFT code and VASP differed by 0.01 eV per atom on average in the coupling's effect on the formation energy.", "The hull is built from a list of measured and predicted phases of these elements, in the same method. Most of those were relaxed by a learned potential and then loosely by DFT, which in a few left the potential's cell as it was.", "In our tests the cohesive energies of 22 transition metals missed by 0.4 eV per atom on average, and a compound carries its elements' errors in proportion.", "A label such as Mg1 counts that element's sites, in the structure's order.", "The formation energy is relative to hcp Mg, fcc Au and F₂ molecules.", "In our tests on compounds of Rh, Ir, Pd, Pt or Au with oxygen or a halogen, the gap in r²SCAN was typically 30 to 50% narrower than HSE06's, which may itself be too wide.", "With spin–orbit coupling a gap in r²SCAN is usually too narrow, so it needn't be nearer the real one than the gap without."], "caution": "Some of these results are doubtful; see the notes after them.", "structure": {"cell": {"a": 9.199, "c": 7.117}, "sites": [["Mg", "2a", 0, 0, 0], ["Mg", "2c", 0, 0.5, 0.25], ["Au", "8g", 0.1965, 0.2449, 0.6147], ["F", "8g", 0.0169, 0.1551, 0.6851], ["F", "8g", 0.0697, 0.7017, 0.3048], ["F", "8g", 0.08, 0.6009, 0.9567], ["F", "8g", 0.1177, 0.1728, 0.0367]], "relaxed_in": "r²SCAN", "before_relaxation": {"source": "a guess, made by putting other elements into another crystal's structure, and relaxing or resizing it with learned potentials", "space_group": "I-4", "cell": {"a": 9.331, "c": 7.345}, "sites": [["Mg", "2a", 0, 0, 0], ["Mg", "2c", 0, 0.5, 0.25], ["Au", "8g", 0.1963, 0.2482, 0.6181], ["F", "8g", 0.0218, 0.1562, 0.6894], ["F", "8g", 0.0825, 0.694, 0.2967], ["F", "8g", 0.0869, 0.5916, 0.9577], ["F", "8g", 0.1238, 0.1651, 0.037]]}}, "values": {"formation_energy_eV_per_atom": -1.852, "energy_above_hull_meV_per_atom": 66, "cohesive_energy_eV_per_atom": 3.27, "band_gap_eV": 2.72, "gap_is_direct": false, "least_direct_gap_eV": 2.75, "density_g_per_cm3": 6.29, "volume_Å3_per_atom": 13.69, "magnetic_order": "none", "formation_energy_with_spin_orbit_eV_per_atom": -1.873, "band_gap_with_spin_orbit_eV": 2.61, "least_direct_gap_with_spin_orbit_eV": 2.63, "dimensions_of_bonding": 3, "is_polar": false, "nearest_neighbours_Å": {"Au–F": 1.9, "Mg–F": 1.94}, "neighbours": {"Mg1": "8 F (4 at 1.94 and 4 at 2.66 Å)", "Mg2": "8 F (4 at 2.00 and 4 at 2.40 Å)", "Au": "4 F (1 at 1.90, 1 at 1.91 and 2 at 1.95 Å) [AuF₄ square]", "F1 and F3": "1 Au at 1.90 to 1.91 Å and 1 Mg at 2.40 to 2.66 Å", "F2 and F4": "1 Au at 1.95 Å and 1 Mg at 1.94 to 2.00 Å"}, "shortest_distances_of_other_pairs_Å": {"Au–Au": 3.69, "Mg–Au": 3.71}, "lowest_mixture_of_other_formulas": [{"formula": "AuF3", "space_group": "P6_122", "share_of_atoms": 0.727, "formation_energy_eV_per_atom": -1.152, "structure_is_from": "the Materials Project"}, {"formula": "MgF2", "space_group": "P4_2/mnm", "share_of_atoms": 0.273, "formation_energy_eV_per_atom": -3.835, "structure_is_from": "the Materials Project"}], "energy_above_that_mixture_meV_per_atom": 32}, "measured": ["Measured on MgAu2F8 (P21/c): volume 14.02 Å³/atom (diffraction)."], "notes_on_the_results": {"notes": ["DFT reaches this structure both by itself and after a learned potential has taken the relaxation's first steps. No distortion of lower symmetry was looked for, except any that an order of spins or orbitals brings, so the crystal may be unstable against one.", "Through its 8 F, each Mg shares corners with 8 Au. Through its 4 F, Au shares corners with 4 Mg.", "The crystal lies 66 meV per atom above another structure of this formula, a measured one (COD 1510402) in space group P2_1/c. That structure has a formation energy of −1.918 eV per atom and 14.0 Å³ per atom, and is listed with 22 atoms in its primitive cell. On its own mesh of k-points, that structure's gap is 2.6 eV in r²SCAN.", "No moments survive from a start with parallel spins.", "The band gap is indirect, from the zone-boundary point k = (0.5, 0.5, 0) to Γ. The least direct gap lies at Γ. Here k is in the reciprocal axes of the conventional cell."]}, "run_times": {"relaxation_and_ground_state": ["The learned potential PET-MAD, first guess at the structure, which DFT may not use (22 atoms): 17 s on 4 vCPUs (AMD EPYC).", "Our DFT code, r²SCAN single point, 3 runs (22 atoms): from 13 s (3×3×3 k-mesh) to 26 s (32 k-points, spin-polarised) on 4 vCPUs (Intel Xeon), summing to 61 s.", "Our DFT code, r²SCAN single point (22 atoms, 160 k-points): 7 s on 16 vCPUs (AMD EPYC).", "Our DFT code, r²SCAN relaxation (22 atoms, 32 k-points, 6 steps): 6 s on 16 vCPUs (AMD EPYC).", "Our DFT code, r²SCAN relaxation (22 atoms, 3×3×3 k-mesh, 5 steps): 39 s on 4 vCPUs (Intel Xeon).", "Our DFT code, r²SCAN single point with band energies (22 atoms, 32 k-points, bands at 43 k-points): 12 s on 16 vCPUs (AMD EPYC).", "Our DFT code, r²SCAN single point with band energies (22 atoms, 32 k-points, bands at 9 k-points): 23 s on 4 vCPUs (Intel Xeon).", "Our DFT code, r²SCAN+SOC single point with band energies, 2 runs (22 atoms, 3×3×3 k-mesh): 21 s (bands at 8 k-points) and 30 s (with a search for the band edges over many further k-points) on 16 vCPUs (Intel Xeon).", "Together these used 30 vCPU-minutes."]}}